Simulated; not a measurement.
{"formula": "Lu2Mo3O12", "space_group": "Pbcn", "property": "band gap", "method": {"name": "HSE06, without phonons or spin–orbit coupling, but for the values that name the coupling", "program": "dft"}, "notes": ["Coordinates of k are in the reciprocal axes of the conventional cell."], "values": {"band_gap_eV": 5.49, "gap_type": "indirect", "valence_top_at": "Γ", "conduction_bottom_at": "zone-boundary point k = (0, 0.5, 0)", "least_direct_gap_eV": 5.55, "least_direct_gap_at": "zone-boundary point k = (0, 0.5, 0)", "band_gap_with_spin_orbit_eV": 5.32}, "structure": {"cell": {"a": 13.753, "b": 9.877, "c": 9.982}, "sites": [["Lu", "8d", 0.1183, 0.2492, 0.0338], ["Mo", "4c", 0, 0.974, 0.25], ["Mo", "8d", 0.1439, 0.3939, 0.383], ["O", "8d", 0.0312, 0.3221, 0.4268], ["O", "8d", 0.0602, 0.1286, 0.8682], ["O", "8d", 0.0858, 0.0778, 0.1684], ["O", "8d", 0.1399, 0.4298, 0.9102], ["O", "8d", 0.1668, 0.3616, 0.2122], ["O", "8d", 0.2364, 0.3216, 0.4826]], "relaxed_in": "r²SCAN", "starting_structure": "a calculated one from the Materials Project"}, "ground_state": {"method": "r²SCAN", "program": "dft", "energy_above_hull_meV_per_atom": 0, "band_gap_eV": 4.4, "magnetic_order": "none"}, "notes_on_the_results": {"notes": ["HSE06 with spin–orbit coupling wasn't run, since it would probably need more memory than a run is given here.", "The gap with spin–orbit coupling is HSE06's, less the 0.17 eV that the coupling takes from the gap in r²SCAN on this structure."], "on_the_method": {"known_error": "In our tests on 35 oxides of early transition metals to which it gave over 4 eV, HSE06's gap was always wider than the measured one, mostly an edge of absorption, by 1.0 eV on average."}}, "run_times": {"this_property": ["HSE06 single point with band energies (68 atoms, 4 k-points, bands at 8 k-points): 2.8 min on 32 vCPUs (AMD EPYC).", "r²SCAN+SOC single point with band energies (68 atoms, 8 k-points, with a search for the band edges over many further k-points): 94 s on 16 vCPUs (AMD EPYC).", "Together these used 1.9 vCPU-hours.", "Of these, the runs added for a study of the band edges with spin–orbit coupling (methods run: r²SCAN+SOC) used 25 vCPU-minutes.", "A calculation may also rest on runs that weren't added for it."]}}